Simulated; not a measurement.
{"formula": "Sr2CaSnTe4", "space_group": "P2/m", "property": "band gap under pressure", "method": {"name": "r²SCAN+rVV10, from cells of slightly less and more volume with the shape and atoms relaxed, at 0 K", "program": "dft", "known_error": "In our tests of r²SCAN on nine mostly stiff crystals without moments, the gap's dE/d ln V was on average 1.0 eV from the measured one and its dE/dP 7 meV per GPa, though a soft crystal's error per GPa can be many times that."}, "notes": ["The slopes leave out spin–orbit coupling, which can change them.", "The remaining notes are on the crystal's structure and ground state.", "The gap in r²SCAN+rVV10 is typically 20 to 30% too narrow, by our tests."], "caution": "Some of these results are doubtful; see the notes after them.", "values": {"gap_slope_with_pressure_meV_per_GPa": -104, "gap_slope_with_log_volume_eV": 4.13, "least_direct_gap_slope_with_log_volume_eV": -0.06, "hydrostatic_bulk_modulus_GPa": 39.8}, "structure": {"cell": {"a": 7.985, "b": 4.603, "c": 8.001, "beta": 109.37}, "sites": [["Sr", "1a", 0, 0, 0], ["Sr", "1f", 0, 0.5, 0.5], ["Ca", "1e", 0.5, 0.5, 0], ["Sn", "1g", 0.5, 0, 0.5], ["Te", "2m", 0.2627, 0, 0.7546], ["Te", "2n", 0.2622, 0.5, 0.2529]], "relaxed_in": "r²SCAN+rVV10", "starting_structure": "a calculated one from the Alexandria database"}, "ground_state": {"method": "r²SCAN+rVV10", "program": "dft", "energy_above_hull_meV_per_atom": 35, "band_gap_eV": 1.93, "band_gap_with_spin_orbit_eV": 1.86, "magnetic_order": "none"}, "notes_on_the_results": {"notes": ["With 2% less and more volume (steps of 0.02 in ln V), and the shape and atoms relaxed, the pressure changes by +0.83 and −0.76 GPa, which is a bulk modulus of 39.8 GPa. Each 1% of volume changes a by 0.33%, b by 0.35% and c by 0.33%, and the angles too.", "The r²SCAN+rVV10 gap changes by −84 meV when squeezed and by +81 meV when stretched, so dE/d ln V is 4.13 eV and dE/dP is −103.6 meV per GPa.", "The least direct gap changes by 0 meV when squeezed and by −2 meV when stretched, so its dE/d ln V is −0.06 eV and its dE/dP is 1.6 meV per GPa. The two sides differ, so that slope is rough.", "A slope of under 1 eV in the volume is within the method's error, so even its sign is unsure."]}, "run_times": {"this_property": ["r²SCAN+rVV10 relaxation in a fixed cell, 7 runs (8 atoms, 128 k-points): from 8 s (1 step) to 13 s (3 steps) on 16 vCPUs (AMD EPYC), summing to 78 s.", "r²SCAN+rVV10 single point with band energies, 3 runs (8 atoms, 32 k-points, bands at 46 k-points): 22 to 23 s each on 4 vCPUs (AMD EPYC), summing to 67 s.", "Together these used 25 vCPU-minutes."]}}